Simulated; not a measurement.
{"formula": "Mo3Fe3N", "space_group": "Fd-3m", "property": "electric field gradients and quadrupole couplings", "method": {"name": "r²SCAN", "program": "dft", "known_error": "In our tests on 74 crystals, none a known magnet or with a U, 83 quadrupole couplings lay typically 10% from the measured ones, but small ones can be far off, and in four salts with nearly degenerate d orbitals Fe's Mössbauer splittings were mostly 1.6 to 3 times too large."}, "notes": ["The gradients are for atoms at rest. Vzz is the tensor's principal value of largest size. A coupling is the size of eQVzz/h, for the isotope's tabulated quadrupole moment Q (Stone, IAEA, INDC(NDS)-0833, 2021). A site's number counts its element's sites in the structure's order.", "The gradients are those of the magnetic state, whose order, uneven filling of the orbitals or slight distortion can give a site a gradient or an asymmetry that the structure's symmetry forbids. Where it makes a site's atoms differ, the largest is given. An NQR line leaves out the hyperfine field of that order, which would split it.", "The remaining notes are on the crystal's structure and ground state.", "r²SCAN can give a metal moments that are too large, or that the real one lacks, and can choose the wrong order.", "r²SCAN puts the magnetic metals Cr, Fe and Co too low in energy beside many of their compounds, so this crystal's energy above the hull may be too high."], "caution": "Some of these results are doubtful; see the notes after them.", "structure": {"origin_choice": 2, "cell": {"a": 11.154}, "sites": [["Mo", "48f", 0.4318, 0.125, 0.125], ["Fe", "16c", 0, 0, 0], ["Fe", "32e", 0.2069, 0.2069, 0.2069], ["N", "16d", 0.5, 0.5, 0.5]], "relaxed_in": "r²SCAN", "starting_structure": "a calculated one from the Materials Project"}, "values": {"sites": {"Mo": {"Vzz_1e21_V_per_m2": 3.33, "asymmetry": 0.71, "isotope": "95Mo", "quadrupole_coupling_size_MHz": 1.77, "highest_NQR_line_MHz": 0.491}, "Fe1": {"Vzz_1e21_V_per_m2": -4.23, "asymmetry": 0.0}, "Fe2": {"Vzz_1e21_V_per_m2": 0.54, "asymmetry": 0.0}, "N": {"Vzz_1e21_V_per_m2": 0.14, "asymmetry": 0.0, "Vzz_axis": "along ⟨111⟩", "isotope": "14N", "quadrupole_coupling_size_MHz": 0.07, "highest_NQR_line_MHz": 0.053}}}, "ground_state": {"method": "r²SCAN", "program": "dft", "energy_above_hull_meV_per_atom": 26, "magnetic_order": "ferromagnetic"}, "notes_on_the_results": {"notes": ["Among the atoms of N, Vzz lies along 4 different directions.", "By Löwdin's projections, N's p orbital along the axis of Vzz holds 1.38 electrons, and the two across it 1.37 each on average. These counts move charge from anions to cations, so they compare only between sites with like neighbours, and to about 0.03 electron. In our tests an imbalance of under 0.2 electron followed the gradient poorly.", "At Mo, Fe1 and Fe2, a coarser mesh of k-points may change the gradient by up to a quarter, or by 0.04 × 10²¹ V/m² where it is small."]}, "run_times": {"this_property": ["r²SCAN single point with electric field gradients, 2 runs (28 atoms, spin-polarised): 28 s (6×6×6 k-mesh) and 46 s (7×7×7 k-mesh) on 16 vCPUs (AMD EPYC).", "r²SCAN single point (28 atoms, 7×7×7 k-mesh, spin-polarised): 57 s on 16 vCPUs (AMD EPYC).", "Together these used 35 vCPU-minutes."]}}